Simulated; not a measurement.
{"formula": "Mg0.75Cr0.25O", "space_group": "Fm-3m", "property": "random alloy", "of": {"alloy": "Mg1-xCrxO", "x": 0.25}, "method": {"name": "r²SCAN on a special quasirandom cell of 64 atoms, at 0 K and without the entropy of mixing; the gap is HSE06's without spin–orbit coupling, from that cell's highest filled level to its lowest empty one", "program": "The DFT code, and icet 4.0 for the arrangement", "known_error": "In our tests on 44 magnetic insulators of 3d metals, HSE06 missed the measured gap, mostly an edge of absorption, by 0.7 eV on average, and was usually too wide."}, "notes": ["The gap is that of one small arrangement, whose outermost levels may lie on a few atoms, so it can differ in a larger cell.", "The cell's spins were started in the antiferromagnetic order that was found for CrO. No other start was tried, so a lower state may exist, and a real alloy's spins may be disordered. The mixing energy is taken from each end member's own lowest state, which for MgO has no moments.", "Without a U, r²SCAN's gap in a compound with moments on an open d shell can be several times too narrow, or missing.", "HSE06 can hold up the moments of an open d shell, and open a false gap in a compound that is really a metal, or make a real gap far too wide.", "r²SCAN can choose the wrong magnetic order for an end member, or give one to a crystal that really has none.", "The distances are means over each shared site's 6 nearest atoms in the structure that is given, and leave out any bond that the cell has formed since."], "caution": "Some of these results are doubtful; see the notes after them.", "values": {"band_gap_eV": 2.09, "mixing_energy_meV_per_atom": 22.9, "interaction_parameter_eV_per_shared_site": 0.244, "formation_energy_eV_per_atom": -2.62, "net_spin_moment_μB_per_atom": 0.0, "mean_sizes_of_spin_moments_in_atomic_spheres_μB": {"Cr": 3.05}, "density_g_per_cm3": 4.05, "volume_Å3_per_atom": 9.69, "volume_above_vegards_law_percent": 2.1, "mean_lengths_of_the_given_structures_bonds_Å": {"Mg–O": 2.12, "Cr–O": 2.18}}, "structure": {"cell": {"a": 4.268}, "sites": [[{"Mg": 0.75, "Cr": 0.25}, "4a", 0, 0, 0], ["O", "4b", 0.5, 0.5, 0.5]], "relaxed_in": "r²SCAN", "starting_structure": "one between the relaxed MgO and CrO, both begun in the structure of MgO, which is a measured one from the Crystallography Open Database"}, "ground_state": {"method": "r²SCAN", "program": "dft", "energy_above_hull_meV_per_atom": 131}, "notes_on_the_results": {"notes": ["The cell didn't keep the structure that is given, since it was strained by 5%, so its values are those of a distorted form.", "By a learned potential, CrO would distort in this structure and gain 130 meV per atom. Its energy and volume leave that out, while the alloy's cell was free to distort, so the mixing energy may be too low, and the departure from Vegard's law may be the distortion's.", "Among measured and predicted phases the hull is of MgO (Fm-3m), MgCr2O4 (Fd-3m) and Cr, and lies 108 meV per atom below the end members in this structure, from which the mixing energy is taken.", "The structure is the supercell's average, in MgO's symmetry, and the atoms lie up to 0.25 Å from its sites. A learned potential took the relaxation's first steps, and DFT finished it.", "The formation energy is relative to antiferromagnetic bcc Cr, hcp Mg and O₂ molecules.", "Another structure of this formula, one from the Materials Project in space group Pm-3m, lies 2 meV per atom above the crystal, which counts as a tie, and has nearly the same volume."]}, "run_times": {"this_property": ["r²SCAN single point, 2 runs (2 atoms): 5 s (8×8×8 k-mesh, spin-polarised) and 6 s (2,000 k-points) on 4 vCPUs (Intel Xeon).", "r²SCAN relaxation (2 atoms, 8×8×8 k-mesh, 4 steps): 5 s on 4 vCPUs (Intel Xeon).", "r²SCAN single point with band energies, 2 runs (2 atoms, 8×8×8 k-mesh): 3 s (bands at 2 k-points) and 6 s (bands at 108 k-points) on 4 vCPUs (Intel Xeon).", "The learned potential PET-OMat, first guess at the structure, which DFT may not use (2 atoms): 8 s on 4 vCPUs (AMD EPYC).", "r²SCAN single point, 10 runs (spin-polarised): from 4 s (2 atoms, 432 k-points) to 9 s (4 atoms, 512 k-points, light settings) on 4 vCPUs (Intel Xeon), summing to 59 s.", "r²SCAN single point (64 atoms, 180 k-points, spin-polarised): 8.3 min on 16 vCPUs (Intel Xeon).", "r²SCAN relaxation, 4 runs (spin-polarised): from 8 s (2 atoms, 12×12×12 k-mesh, 7 steps) to 15 s (2 atoms, 22×22×22 k-mesh, 5 steps) on 4 vCPUs (Intel Xeon), summing to 49 s.", "r²SCAN relaxation, 2 runs (spin-polarised): 10 s (4 atoms, 4,950 k-points, 5 steps) and 9.2 min (64 atoms, 72 k-points, 6 steps) on 16 vCPUs (Intel Xeon).", "r²SCAN single point with band energies, 3 runs (spin-polarised): from 4 s (4 atoms, 4,950 k-points, bands at 442 k-points) to 14 min (64 atoms, 180 k-points, bands at 147 k-points) on 16 vCPUs, summing to 17 min.", "The learned potential PET-OMat, relaxations of the shaken end members, with the choice of their supercell (64 atoms): 79 s on 4 vCPUs (AMD EPYC).", "icet and the learned potential PET-OMat, search for a special quasirandom structure, and its relaxation to start DFT from (64 atoms): 50 s on 4 vCPUs (AMD EPYC).", "HSE06 single point with band energies (64 atoms, 12 k-points, bands at 4 k-points, spin-polarised): 5.0 min on 32 vCPUs (Intel Xeon).", "Together these used 12 vCPU-hours.", "Its runs, timed or not, include those on its pure end members."]}}